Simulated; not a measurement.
{"formula": "C2H8MnN10", "space_group": "P2_1", "property": "spontaneous polarisation and its reversal", "method": {"name": "r²SCAN+rVV10, by the Berry phase along a path from a relaxed non-polar structure, at 0 K", "program": "The DFT code, with our own scripts for that structure, the path, the branch and the barrier", "known_error": "In our only test against measurement of a route that moves protons, the tilting of thiourea's molecules, the polarisation was 1.9 times the measured one, and in ice a route that passes them between molecules gave one opposite to the molecules' own dipoles."}, "notes": ["The polarisation is the change from the reference, a non-polar structure halfway to the reversed crystal, on the one branch that the Berry phase follows over 11 points of a path from there to the crystal, which are interpolated and not relaxed. It is the charge that this route carries, and one that moves other atoms, or turns whole molecules, can give another size or the opposite sign.", "Protons move on this route. One that turns whole molecules or groups right over isn't tried, and may be far easier, with a polarisation of another size or the opposite sign.", "The reference was relaxed with its symmetry held, and is given with its own axes, origin and order of sites.", "The search went on to far references, which take a large shear, or a shift of over 1.2 Å for some atom or 0.56 Å as a root mean square.", "Of six far references that were found, DFT was given only the nearest two.", "References were sought only in the cell of the crystal's magnetic order. An antipolar order that needs a larger cell wasn't tried, and could lie far lower, even below the crystal.", "The remaining notes are on the crystal's structure and ground state.", "r²SCAN makes azides too stable beside N₂. So an azide can seem stable though the real one would release energy by giving off N₂.", "Without a U, the gap in r²SCAN+rVV10 of a compound with moments on an open d shell can be several times too narrow.", "r²SCAN+rVV10 can choose the wrong magnetic order, or give one to a crystal that really has none."], "caution": "Some of these results are doubtful; see the notes after them.", "values": {"spontaneous_polarisation_μC_per_cm2": 0.7, "switching_barrier_upper_bound_meV_per_atom": 14.7, "polar_well_depth_upper_bound_meV_per_atom": 9.0, "ideal_switching_field_upper_bound_MV_per_cm": null, "its_components_along_the_axes_μC_per_cm2": {"b": -0.8}, "quanta_between_branches_μC_per_cm2": {"b": 38.2}, "shifts_along_the_polarisation_Å": {"Mn": -0.03, "C1": -0.38, "C2": -0.04, "N1": 0.38, "N2": -0.13, "N3": 0.2, "N4": -0.25, "N5": 0.03, "N6": -0.38, "N7": 0.62, "N8": 0.06, "N9": -0.01, "N10": -0.51, "H1": -0.88, "H2": -0.18, "H3": 0.41, "H4": -0.13, "H5": 0.27, "H6": -0.52, "H7": 0.11, "H8": -0.37}, "reference_band_gap_eV": 2.83, "reference_energy_above_the_crystal_meV_per_atom": 9.0, "reference_structure": {"space_group": "Pmmn", "origin_choice": 2, "cell": {"a": 6.821, "b": 9.391, "c": 6.651}, "sites": [["Mn", "2a", 0.25, 0.25, 0.1226], ["C", "4e", 0.25, 0.618, 0.4774], ["N", "2a", 0.25, 0.25, 0.4467], ["N", "2a", 0.25, 0.25, 0.6225], ["N", "2a", 0.25, 0.25, 0.7982], ["N", "2b", 0.25, 0.75, 0.5994], ["N", "4c", 0, 0, 0], ["N", "8g", 0.0219, 0.0872, 0.1244], ["H", "4e", 0.25, 0.5275, 0.5789], ["H", "4f", 0.6311, 0.25, 0.3059], ["H", "8g", 0.1194, 0.6162, 0.3836]]}}, "structure": {"cell": {"a": 6.088, "b": 9.895, "c": 6.912, "beta": 93.94}, "sites": [["Mn", "2a", 0.0899, 0.001, 0.2579], ["C", "2a", 0.3766, 0.4044, 0.273], ["C", "2a", 0.5002, 0.1338, 0.8166], ["N", "2a", 0.0268, 0.1224, 0.5105], ["N", "2a", 0.0261, 0.174, 0.0684], ["N", "2a", 0.059, 0.728, 0.4773], ["N", "2a", 0.0705, 0.7731, 0.9691], ["N", "2a", 0.1487, 0.832, 0.4635], ["N", "2a", 0.1669, 0.8736, 0.0121], ["N", "2a", 0.2495, 0.4352, 0.7818], ["N", "2a", 0.4058, 0.4915, 0.733], ["N", "2a", 0.4358, 0.9991, 0.739], ["N", "2a", 0.4382, 0.0495, 0.3146], ["H", "2a", 0.2495, 0.4527, 0.3527], ["H", "2a", 0.3123, 0.3817, 0.126], ["H", "2a", 0.3216, 0.9559, 0.8257], ["H", "2a", 0.359, 0.0113, 0.6036], ["H", "2a", 0.3523, 0.1927, 0.8342], ["H", "2a", 0.3981, 0.6839, 0.2852], ["H", "2a", 0.4072, 0.6204, 0.0447], ["H", "2a", 0.4356, 0.3124, 0.3458]], "relaxed_in": "r²SCAN+rVV10", "starting_structure": "a measured one from the Crystallography Open Database"}, "ground_state": {"method": "r²SCAN+rVV10", "program": "dft", "energy_above_hull_meV_per_atom": 297, "magnetic_order": "antiferromagnetic"}, "notes_on_the_results": {"notes": ["The shifts of the crystal's sites run from the reference to the crystal, and are measured from the mean of the N atoms. The largest shift in any direction is 1.20 Å, of H.", "The path has a hump, 42% of the way from the crystal to the reference. It may be far smaller or absent on a better path, and another route could be easier. Without the hump, the barrier would be the reference's own height.", "No switching field is given, since the polarisation is under 1 μC/cm².", "The path has a gap at every point that was calculated.", "A far one, in space group P2_1/c, lies 289 meV per atom above the crystal. It gives no polarisation, since it came out with no gap, or one under 0.15 eV, which in a magnet may be a failing of the calculation.", "The remaining notes are on the crystal's structure and ground state.", "Its volume ends 7% smaller than in the measured structure from which it began."]}, "run_times": {"this_property": ["r²SCAN+rVV10 relaxation, unconverged, 2 runs (84 atoms, 12 k-points, spin-polarised, 30 steps): 2.0 to 2.3 min each on 16 vCPUs (AMD EPYC).", "r²SCAN+rVV10 relaxation, 15 runs (84 atoms, spin-polarised): from 16 s (12 k-points, 2 steps) to 2.5 min (12 k-points, 28 steps) on 16 vCPUs (AMD EPYC), summing to 14 min.", "r²SCAN+rVV10 single point (84 atoms, 54 k-points, spin-polarised): 36 s on 16 vCPUs (AMD EPYC).", "r²SCAN+rVV10 single point with band energies, 5 runs (84 atoms, spin-polarised): from 45 s (48 k-points, bands at 8 k-points) to 97 s (48 k-points, bands at 45 k-points) on 16 vCPUs (AMD EPYC), summing to 5.7 min.", "r²SCAN+rVV10 single point with Berry-phase polarisation, 14 runs (84 atoms, 24 k-points, spin-polarised): 32 to 57 s each on 16 vCPUs, summing to 9.7 min.", "The learned potential PET-OMat, screening of polarisation-switching paths (84 atoms, 6 paths): 11 min on 4 vCPUs (AMD EPYC).", "r²SCAN+rVV10 relaxation, unconverged (84 atoms, 12 k-points, spin-polarised, 30 steps): 33 min on 16 vCPUs (AMD EPYC).", "Together these used 18 vCPU-hours."]}}